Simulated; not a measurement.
{"formula": "Li3Sr3La5O12", "space_group": "Pm", "property": "effective masses", "method": {"name": "r²SCAN without spin–orbit coupling or phonons, as the bare bands' conductivity masses, averaged over each edge's carriers at 300 K", "program": "The DFT code and BoltzTraP2 26.3.1", "known_error": "We have no test on bands as narrow as its holes', whose masses depend strongly on the functional, and whose real carriers often hop as small polarons, while in our tests the electrons' masses of 12 semiconductors were 8% off HSE06's."}, "notes": ["A carrier's mass is the harmonic mean over directions.", "The distance to the next band is the least at one k-point, among the states within 0.1 eV of the edge.", "A density-of-states mass gives the effective density of states at 300 K, and can lie under the conductivity mass where a band isn't parabolic.", "Coordinates of k are in the reciprocal axes of the conventional cell.", "The remaining notes are on the crystal's structure and ground state.", "The gap in r²SCAN is typically 20 to 30% too narrow, by our tests."], "values": {"electron_mass_mₑ": 1.1, "electron_masses_by_direction_mₑ": {"along b": 0.74, "along a": 0.77, "along c": 12}, "electron_density_of_states_mass_mₑ": 1.3, "effective_density_of_conduction_states_at_300_K_per_cm3": 3.7e+19, "conduction_bottom_at": "Γ", "distance_to_the_next_conduction_band_eV": 0.56, "hole_mass_mₑ": 6.5, "hole_masses_by_direction_mₑ": {"along b": 3.9, "along c": 8.7, "along a": 12}, "hole_density_of_states_mass_mₑ": 5.3, "effective_density_of_valence_states_at_300_K_per_cm3": 3.1e+20, "valence_top_at": "zone-boundary point k = (0.5, 0.5, −0.5)", "distance_to_the_next_valence_band_eV": 0.04}, "structure": {"cell": {"a": 6.885, "b": 3.571, "c": 13.528, "beta": 90.25}, "sites": [["Li", "1a", 0, 0, 0], ["Li", "1a", 0.493, 0, 0.2325], ["Li", "1b", 0.7472, 0.5, 0.5042], ["Sr", "1a", 0.0434, 0, 0.598], ["Sr", "1a", 0.5226, 0, 0.6489], ["Sr", "1b", 0.2064, 0.5, 0.1496], ["La", "1a", 0.3601, 0, 0.8963], ["La", "1a", 0.8732, 0, 0.3279], ["La", "1b", 0.3629, 0.5, 0.4091], ["La", "1b", 0.7031, 0.5, 0.0797], ["La", "1b", 0.8705, 0.5, 0.822], ["O", "1a", 0.0836, 0, 0.7824], ["O", "1a", 0.246, 0, 0.2981], ["O", "1a", 0.4459, 0, 0.0907], ["O", "1a", 0.6131, 0, 0.4573], ["O", "1a", 0.7473, 0, 0.9439], ["O", "1a", 0.9262, 0, 0.1419], ["O", "1b", 0.1218, 0.5, 0.9701], ["O", "1b", 0.3097, 0.5, 0.5758], ["O", "1b", 0.5013, 0.5, 0.8088], ["O", "1b", 0.6271, 0.5, 0.2585], ["O", "1b", 0.7991, 0.5, 0.6434], ["O", "1b", 0.9842, 0.5, 0.4282]], "relaxed_in": "r²SCAN", "starting_structure": "a calculated one from the Alexandria database"}, "ground_state": {"method": "r²SCAN", "program": "dft", "energy_above_hull_meV_per_atom": 25, "magnetic_order": "none"}, "run_times": {"this_property": ["r²SCAN single point with band energies, 5 runs (23 atoms, 30 k-points): from 27 s (bands at 49 k-points) to 1.8 min (bands at 320 k-points) on 16 vCPUs (Intel Xeon), summing to 5.7 min.", "BoltzTraP2, band interpolation and Boltzmann transport (23 atoms, 7 bands, 476 irreducible k-points): 4 s on 4 vCPUs (AMD EPYC).", "Together these used 91 vCPU-minutes."]}}